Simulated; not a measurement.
{"material": "amorphous Zr₅₅Hf₂₁Ti₁₅La₉ oxide", "family": "amorphous high-κ oxides", "design": {"base": "Zr", "second": "Hf", "second_percent": 21, "third": "Ti", "third_percent": 15, "fourth": "La", "fourth_percent": 9, "nitrogen": 0}, "nominal_atomic_percent": {"Hf": 7.11, "La": 3.05, "O": 66.16, "Ti": 5.08, "Zr": 18.61}, "method": "The learned potential PET-MAD-S 1.6 cooled 6 melts of about 102 atoms (starting temperature 3500 to 4000 K) at 77 to 89 K/ps, with its pressure corrected to DFT's, to 45% of their starting temperature, and then to 300 K in a few ps. r²SCAN+rVV10 then relaxed each glass's atoms and volume at 0 K. Springs kept the hot anions from pairing. So fast a quench leaves more disorder than a real glass has, and the composition may really crystallise or unmix. VASP then calculated the cells in r²SCAN+rVV10 at one k-point, without spin. A cell counts as relaxed if no force is over 0.15 eV/Å. A learned potential proposes how the ions follow a strain or a field, and directions in which it slides are pinned. That can leave one cell's modulus a fifth too high. The moduli are Voigt's averages, an upper bound. Neighbours are counted within 1.32 times the cation's usual distance to its three nearest anions, and their means are over the cations. The mean bond length averages each kind of bond's median. The formation energy is from the elements' crystals and molecules, whose runs had their own cutoff and k-meshes, with no correction. The electrons' responses are plain r²SCAN's. The spectrum is of independent electrons on a finer mesh, with the empty bands raised by HSE06's shift. Tauc's line is fitted where α is 30,000 to 200,000 per cm, and no gap is given where it ends well below the cells' lowest transitions. The index is at 633 nm, from ε∞ in a finite field, with that spectrum's dispersion.", "check_against_measurements": {"summary": "Against measurements on dense films and bulk glasses of oxides and oxynitrides, this method's mean error, and its root-mean-square error in a change, were: density 1% low and 5% (45 cases); Young's modulus 18% low and 21% (29 cases); index 1% high and 3% (34 cases); dielectric constant κ 3% low and 37% (76 cases); Tauc gap 13% low and 23% (31 cases, and 1 with no value). Over amorphous materials of all sorts, they were 1% high and 2% for 50 bond lengths, and 1% high and 13% for 53 coordination numbers. No formation energy or thermal conductivity was compared.", "properties": {"density": {"bar": "met", "least_change_taken_as_resolved": "12%"}, "Young's modulus": {"bar": "missed, with an error in a change of 21% (23% among films), against a bar of 11% and 64% for predicting no change", "least_change_taken_as_resolved": "26%"}, "refractive index": {"bar": "missed, with an error in a change of 4.1% among films, against a bar of 3.5% and 19% for predicting no change", "least_change_taken_as_resolved": "7%"}, "dielectric constant κ": {"bar": "missed, with an error in a change of 37% (45% among films), against a bar of 15% and 90% for predicting no change", "least_change_taken_as_resolved": "57%"}, "Tauc gap": {"bar": "missed, with an error in a change of 23%, against a bar of 9% and 39% for predicting no change", "least_change_taken_as_resolved": "26%"}, "mean bond length": {"bar": "missed, with an error in a change of 2.7% among films, against a bar of 2% and 22% for predicting no change", "least_change_taken_as_resolved": "4%"}, "mean coordination number": {"bar": "missed, with an error in a change of 13% (15% among films), against a bar of 10% and 69% for predicting no change", "least_change_taken_as_resolved": "17%"}}}, "known_limit": "In the comparison with measurements, five of nine films with much La or Zr had a calculated κ of 1.6 to 1.8 times the measured one, though two of LaLuO₃ had a third too little. So a rise in κ that comes from adding either may not be real.", "density_g_per_cm3": {"mean": 6.165, "standard_error": 0.019, "cells": 6}, "youngs_modulus_gpa": {"mean": 138.24, "standard_error": 4.42, "cells": 6}, "refractive_index": {"mean": 2.181, "standard_error": 0.009, "cells": 4}, "static_dielectric_constant": {"mean": 21.894, "standard_error": 0.428, "cells": 4}, "tauc_gap_ev": {"mean": 4.511, "standard_error": 0.078, "cells": 4}, "mean_coordination": {"mean": 6.42, "standard_error": 0.024, "cells": 6}, "mean_bond_length_angstrom": {"mean": 2.143, "standard_error": 0.007, "cells": 6}, "formation_energy_ev_per_atom": {"mean": -3.643, "standard_error": 0.004, "cells": 6}, "reuss_lower_bound_on_youngs_modulus_gpa": 127.031, "neighbours": {"Hf": {"O": {"number": 6.386, "median_distance_angstrom": 2.106}}, "La": {"O": {"number": 7.667, "median_distance_angstrom": 2.522}}, "O": {"Hf": {"number": 0.694, "median_distance_angstrom": 2.106}, "La": {"number": 0.341, "median_distance_angstrom": 2.522}, "Ti": {"number": 0.425, "median_distance_angstrom": 1.941}, "Zr": {"number": 1.822, "median_distance_angstrom": 2.133}}, "Ti": {"O": {"number": 5.548, "median_distance_angstrom": 1.941}}, "Zr": {"O": {"number": 6.474, "median_distance_angstrom": 2.133}}}, "spectrum": {"note": "Near and below the gap it includes the defect states that so fast a quench leaves.", "photon_energy_ev": [3.5, 4.0, 4.5, 5.0, 5.5, 6.0, 6.5, 7.0, 7.5], "epsilon_2": [0.0, 0.0, 0.032, 0.362, 1.27, 2.095, 3.12, 4.417, 5.298]}, "notes_on_the_results": {"remarks": ["HSE06's highest filled and lowest empty levels at Γ, which may be a defect's, lie 4.50, 4.51, 4.74, 4.37 eV apart in the cells. It puts the six levels on each side of the gap 1.22 eV further apart, on average, than r²SCAN does.", "Tauc's line is fitted to the cells' mean r²SCAN spectrum of independent electrons, raised by that much, where α is 30,000 to 200,000 cm⁻¹. α first reaches 10,000 cm⁻¹ at 4.75 eV and 100,000 cm⁻¹ at 5.40 eV.", "The cells' own indices are 2.170, 2.170, 2.175, 2.207, and those cells' mean density is 6.151 g/cm³."]}, "run_times": ["melt and quench on the learned potential PET-MAD-S 1.6 (with VASP's single points, to correct its pressure), 6 runs (101 to 103 atoms): 5,973 to 6,719 s each on 4 vCPUs (AMD EPYC).", "r²SCAN+rVV10 relaxation in VASP, 6 runs (101 to 103 atoms): 353 to 1,108 s each on 16 vCPUs (AMD EPYC, Intel Xeon).", "r²SCAN response to a field in VASP, 4 runs (101 to 103 atoms): 1,808 to 3,565 s each on 16 vCPUs (AMD EPYC, Intel Xeon).", "r²SCAN+rVV10 force constants in VASP, 4 runs (101 to 103 atoms): 662 to 1,409 s each on 16 vCPUs (AMD EPYC, Intel Xeon).", "r²SCAN+rVV10 elastic constants in VASP, 6 runs (101 to 103 atoms): 992 to 3,644 s each on 16 vCPUs (AMD EPYC, Intel Xeon).", "HSE06 levels in VASP, 4 runs (101 to 103 atoms): 244 to 479 s each on 16 vCPUs (AMD EPYC, Intel Xeon).", "r²SCAN optical spectrum in VASP, 4 runs (101 to 103 atoms): 771 to 1,620 s each on 16 vCPUs (AMD EPYC, Intel Xeon)."]}